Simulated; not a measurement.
{"formula": "BaSrMgSbAs", "space_group": "Cmc2_1", "property": "relaxed structure and formation energy", "method": {"name": "r²SCAN+rVV10", "program": "dft", "known_error": "On compounds with a large volume per atom in our tests, it missed measured formation enthalpies by 0.06 eV per atom and volumes by 1.7% on average. Its competing phases and elements may have used any of our builds. Put on one zero, their energies agreed within 0.13 meV per atom in nine of ten, but about one magnetic run in fifty ended in another state."}, "notes": ["A learned potential took the relaxation's first steps, and DFT finished it. No distortion of lower symmetry was looked for, except any that an order of spins or orbitals brings, so the crystal may be unstable against one.", "The values with spin–orbit coupling rest on a further run, with no atom moved. All the others leave it out.", "The hull is built from a list of measured and predicted phases of these elements, in the same method. Most of those were relaxed by a learned potential and then loosely by DFT, which in a few left the potential's cell as it was.", "Our list of phases has no other structure of this formula, so none was compared.", "Without spin–orbit coupling, a narrow gap in r²SCAN+rVV10 of a compound of Sb, Te, Hg or Tl can be too wide as well as too narrow."], "structure": {"cell": {"a": 4.587, "b": 16.967, "c": 8.522}, "sites": [["Ba", "4a", 0, 0.0499, 0], ["Sr", "4a", 0, 0.2108, 0.3582], ["Mg", "4a", 0, 0.4008, 0.1473], ["Sb", "4a", 0, 0.4358, 0.8065], ["As", "4a", 0, 0.1755, 0.7173]], "relaxed_in": "r²SCAN+rVV10", "before_relaxation": {"source": "a calculated one from the Open Quantum Materials Database", "space_group": "Cmc2_1", "cell": {"a": 4.627, "b": 17.133, "c": 8.568}, "sites": [["Ba", "4a", 0, 0.0476, 0], ["Sr", "4a", 0, 0.2119, 0.3623], ["Mg", "4a", 0, 0.4012, 0.1489], ["Sb", "4a", 0, 0.4334, 0.8056], ["As", "4a", 0, 0.1746, 0.7205]]}}, "values": {"formation_energy_eV_per_atom": -1.185, "energy_above_hull_meV_per_atom": 50, "cohesive_energy_eV_per_atom": 3.55, "band_gap_eV": 1.04, "gap_is_direct": false, "least_direct_gap_eV": 1.06, "density_g_per_cm3": 4.47, "volume_Å3_per_atom": 33.17, "magnetic_order": "none", "formation_energy_with_spin_orbit_eV_per_atom": -1.186, "band_gap_with_spin_orbit_eV": 0.98, "least_direct_gap_with_spin_orbit_eV": 1.0, "dimensions_of_bonding": 3, "is_polar": true, "nearest_neighbours_Å": {"Mg–As": 2.7, "Mg–Sb": 2.96, "Sr–As": 3.12, "Ba–As": 3.22}, "neighbours": {"Ba": "1 As at 3.22 Å and 4 Sb (2 at 3.43 and 2 at 3.48 Å)", "Sr": "3 As (1 at 3.12 and 2 at 3.23 Å) and 2 Sb at 3.41 Å [SrAs₃, with angles of 91 and 119°]", "Mg": "2 As at 2.70 Å and 2 Sb at 2.96 and 3.09 Å", "Sb": "2 Mg at 2.96 and 3.09 Å (128° apart), 2 Sr at 3.41 Å and 4 Ba (2 at 3.43 and 2 at 3.48 Å)", "As": "2 Mg at 2.70 Å (116° apart), 3 Sr (1 at 3.12 and 2 at 3.23 Å) and 1 Ba at 3.22 Å"}, "shortest_distances_of_other_pairs_Å": {"Ba–Mg": 3.64, "Sr–Mg": 3.69}, "lowest_mixture_of_other_formulas": [{"formula": "BaSrMgAs2", "space_group": "Cmc2_1", "share_of_atoms": 0.5, "formation_energy_eV_per_atom": -1.301, "structure_is_by_analogy": true}, {"formula": "BaSrMgSb2", "space_group": "Cmc2_1", "share_of_atoms": 0.5, "formation_energy_eV_per_atom": -1.168, "structure_is_from": "OQMD"}], "energy_above_that_mixture_meV_per_atom": 50}, "notes_on_the_results": {"notes": ["Through its 3 As, Sr shares corners with 6 Sr (Sr–As–Sr 91 to 104°). That count leaves out Ba, Mg and Sb.", "The formation energy is relative to bcc Ba, fcc Sr (ferromagnetic in r²SCAN+rVV10, unlike the real metal; the moments lower that metal by about 8 meV per Sr atom), hcp Mg, rhombohedral Sb and grey As.", "No moments survive from a start with parallel spins.", "The band gap is indirect, from Γ to the zone-boundary point k = (0, 1, 0). The least direct gap lies at Γ. Here k is in the reciprocal axes of the conventional cell."]}, "run_times": {"relaxation_and_ground_state": ["The learned potential PET-MAD, first guess at the structure, which DFT may not use (10 atoms): 18 s on 4 vCPUs (AMD EPYC).", "r²SCAN+rVV10 single point, 3 runs (10 atoms): from 11 s (24 k-points) to 29 s (144 k-points) on 4 vCPUs (AMD EPYC), summing to 63 s.", "r²SCAN+rVV10 relaxation (10 atoms, 36 k-points, 6 steps): 27 s on 4 vCPUs (AMD EPYC).", "r²SCAN+rVV10 single point with band energies (10 atoms, 45 k-points, bands at 47 k-points): 18 s on 16 vCPUs (AMD EPYC).", "r²SCAN+rVV10 single point with band energies (10 atoms, 45 k-points, bands at 9 k-points): 18 s on 4 vCPUs (AMD EPYC).", "r²SCAN+rVV10+SOC single point with band energies (10 atoms, 24 k-points, bands at 9 k-points): 16 s on 16 vCPUs (AMD EPYC).", "Together these used 17 vCPU-minutes."]}}